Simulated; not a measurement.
{"property": "formation energy and charge levels of a defect in a 2D semiconductor or insulator", "host": "monolayer SnSe₂ (1T)", "formula": "SnSe2", "defect": "As on a site of Se", "symbol": "As_Se", "series": ["Atoms on a site of Se, in monolayer SnSe₂, with what is put in changing", "Monolayers with As on the site of an anion, with the host changing"], "method": "Plane-wave PAW DFT in our DFT code, on a free-standing monolayer that repeats only in its plane, with no symmetry and no vibrations. r²SCAN+rVV10 made 77 rough relaxations in a cell of 36 sites at one k-point, from different sites, remade bonds, random moves and net spins, and from the lowest neutral shapes among 120 relaxations in the learned potential PET-MAD and in another. r²SCAN+rVV10 relaxed the lowest few at each charge in the main cell of 108 sites at Γ, and HSE06, which has no dispersion here, relaxed the lowest few of those, and each charge's shape at the next. r²SCAN+rVV10 also tried HSE06's lowest. rev-vdW-DF2 relaxed only r²SCAN+rVV10's lowest, or failing that HSE06's. Each of these three functionals has its own lattice, which is held. Forces were brought under 0.025 eV/Å. The charges from −2 to +2 were tried. The screened hybrid is a single point on HSE06's structure. It is r²SCAN with a share of exact exchange that follows the sheet's calculated screening, from 10% at short range to 100% at long range. Spin–orbit coupling is only in the values that name it, which are single points with any moment along the normal. Each listed charge's lowest state in the main cell was tested by our DFT code's search for lower electronic states. A charged cell is corrected to a lone defect by our own form of the dielectric-slab correction (after Komsa and others, Phys. Rev. X 4, 031044), with r²SCAN+rVV10's static polarisabilities and the far atoms' potentials.", "lab_check_and_known_error": "This kind missed its lab check for levels, sites and ionisation energies, and passed it for the type of doping. The levels were measured by tunnelling in Mo and W dichalcogenides on substrates, while these sheets are free, and are themselves uncertain by 0.1 to 0.35 eV. With spin–orbit shifts added, HSE06's one-electron levels missed 21 measured depths by 0.30 eV on average (14% of the gap, against a mark of 10%), mostly by being shallower, and ordered 87% of clearly different pairs rightly. Its charge transition levels missed 12 by 0.29 eV (15%), the screened hybrid's by 0.27 (14%), and both ordered only 55% rightly. HSE06 had the measured type of doping in 24 of 26 cases, and the site, shape or spin in 10 of 14, some of them measured on thicker crystals, and two hosts' ionisation energies missed by 3% on average. Before doubtful measurements were set aside those were 25 of 29, 10 of 15 and, for three hosts, 6%. No formation energy was checked against a measurement. In r²SCAN+rVV10, and mostly in Mo and W dichalcogenides, a cell about twice as large moved formation energies and levels by 0.02 eV on average (under 1% of the mean energy or gap), though a shallow carrier's can move by 0.2. In that functional VASP repeated 49 formation energies to 0.02 eV on average (0.7% of their mean size), and 99 levels to under 0.01 eV (0.3% of the gap). In 59 cases from across this kind, a search with three times the starts found an HSE06 state that was over 0.1 eV lower (4% of a typical gap) at 10 of 195 charges, by up to 0.85 eV, though at none in a Mo or W dichalcogenide.", "definitions": "A defect counts as named while its guests stay near their sites and no other atom leaves its own by most of a bond. Other defects of the same atoms, such as swaps, weren't searched in full. Charge transition levels are thermodynamic, between the lowest shapes and spins found at each charge, and include the weakly screened energy of charging a sheet in vacuum. Of the band gaps, only the screened hybrid's and G₀W₀'s have that energy too, so a level just beyond another method's edge (a negative depth) can be inside a free sheet's gap. The screened hybrid's depths can be a few tenths of an eV too large, as its gap is mostly wider than G₀W₀'s and lacks spin–orbit coupling. A substrate or a dielectric would narrow the gap, and make donors and acceptors shallower. A carrier spreads over the cell if its mean weight on the outer half of the atoms is over 60% of that on all. A charge that is only such a carrier isn't counted, and a method that doesn't hold a charge has no value for its levels. A defect that is positive at mid-gap acts as a donor, and one that is negative as an acceptor, while a neutral one may still be a deep trap. There two charges are given where a level lies within 0.1 eV, and a neutral defect's spread carrier counts as given up. The screening length is 2π times the in-plane polarisability. One-electron levels are Kohn–Sham eigenvalues above that method's valence band, aligned by the far atoms with no charge correction. They're among the ten bands on either side of the last filled one, less those that spread over the cell. Without spin or spin–orbit coupling each holds two electrons. HSE06's solid reservoirs have r²SCAN+rVV10's cells, which are scaled to its own minimum unless they hold layers, chains or molecules. In a limit that is rich in one of the host's elements, the monolayer sets the other's, and no further compound is considered. A method in which the monolayer is unstable against its elements has no such limits. Heights count from the bent sheet, and nearest atoms are in Å from the defect's middle, with z along the normal. Moments are Hirshfeld's. A small v is a vacancy.", "notes": ["At the charge +2 the atoms ended as another defect than HSE06's, or didn't settle, in rev-vdW-DF2, so those values are left out.", "At the charge +1 the atoms ended as another defect than HSE06's, or didn't settle, in rev-vdW-DF2, so those values are left out.", "At the charge -2, r²SCAN+rVV10 didn't hold a further electron at the defect.", "In the screened hybrid the charge +2 isn't listed as stable, since it's the lowest only at Fermi levels where the perfect sheet itself traps carriers, or within 0.05 eV of those."], "host_values": {"lattice_constants_Å": {"HSE06": [3.823], "r²SCAN+rVV10": [3.815], "rev-vdW-DF2": [3.848]}, "bonds_in_HSE06_Å": {"Sn–Se": [2.7]}, "band_gap_eV": {"HSE06": 1.52, "screened hybrid": 2.36, "r²SCAN+rVV10": 1.1, "rev-vdW-DF2": 0.71, "r²SCAN+rVV10 with spin–orbit coupling": 1.08, "G₀W₀ from r²SCAN, on HSE06's structure": 2.19}, "valence_band_from_the_vacuum_eV": {"HSE06": -6.58, "screened hybrid": -7.05, "r²SCAN+rVV10": -6.34, "rev-vdW-DF2": -6.17, "r²SCAN+rVV10 with spin–orbit coupling": -6.29}, "static_screening_length_in_r²SCAN+rVV10_Å": 57.8, "carriers_trapped_by_the_perfect_sheet": {"about": "In the same cells and methods, the sheet with no defect was searched for a pair of holes or of electrons that traps itself, from joined atoms and broken bonds, and in HSE06 for a single carrier, from a few distortions. A positive depth means that they are lower trapped than in the band, and a negative one that the state is metastable. No barrier to trapping was calculated, and none of this was checked against a measurement.", "states": [{"carriers": "two holes", "structure_in_HSE06": "Of the host's atoms, these have drawn together: Se–Se from 3.82 to 2.39 Å. Of the host's atoms, these have drawn apart: Se–Sn from 2.70 to 3.85 Å (×2). The sheet bends by 0.2 Å across the cell.", "transition": "(+2/0)", "above_the_valence_band_eV": {"HSE06": -0.08, "screened hybrid": 0.24, "r²SCAN+rVV10": -0.44}}]}, "formation_energy_eV_per_formula_unit": {"HSE06": -1.22, "r²SCAN+rVV10": -1.11, "rev-vdW-DF2": -0.81}}, "formation_energy_when_neutral_eV": {"from solid As (R-3m) and solid Se (P3_121)": {"HSE06": 1.94, "r²SCAN+rVV10": 1.93, "rev-vdW-DF2": 1.66}, "on the two limits": "They are lower bounds, since a guest's own compounds with the host's elements may form first, which can raise them by several eV.", "Sn-rich, with As from solid As (R-3m)": {"HSE06": 1.34, "r²SCAN+rVV10": 1.38, "rev-vdW-DF2": 1.26}, "Se-rich, with As from solid As (R-3m)": {"HSE06": 1.94, "r²SCAN+rVV10": 1.93, "rev-vdW-DF2": 1.66}}, "charge_with_the_Fermi_level_at_mid_gap": {"HSE06": "+1", "screened hybrid": "+1", "r²SCAN+rVV10": "+1 or -1"}, "charges_stable_within_the_gap": {"HSE06": [1, -1], "screened hybrid": [1, -1]}, "charge_transition_levels": [{"transition": "(+2/+1)", "caution": "Some of these results are doubtful; see the notes after them.", "from_the_vacuum_eV": {"HSE06": -6.95, "screened hybrid": -6.98, "r²SCAN+rVV10": -6.96, "r²SCAN+rVV10 with spin–orbit coupling": -6.96}, "above_the_valence_band_eV": {"HSE06": -0.37, "screened hybrid": 0.07, "r²SCAN+rVV10": -0.63, "r²SCAN+rVV10 with spin–orbit coupling": -0.66}, "below_the_conduction_band_eV": {"HSE06": 1.89, "screened hybrid": 2.3, "r²SCAN+rVV10": 1.73, "r²SCAN+rVV10 with spin–orbit coupling": 1.74}, "notes_on_the_results": {"caution": ["In HSE06 and the screened hybrid the perfect sheet's own level for trapped holes is deeper than this one or within 0.2 eV of it, so in this step the defect holds them little better, if at all. At the charge +2 the same atoms were 0.8 eV lower as another defect, in HSE06, which isn't counted. At the charge +1 the same atoms were 0.2 eV lower as another defect, in r²SCAN+rVV10, which isn't counted."]}}, {"transition": "(+1/0)", "caution": "Some of these results are doubtful; see the notes after them.", "from_the_vacuum_eV": {"HSE06": -5.43, "screened hybrid": -5.68, "r²SCAN+rVV10": -5.68, "r²SCAN+rVV10 with spin–orbit coupling": -5.68}, "above_the_valence_band_eV": {"HSE06": 1.15, "screened hybrid": 1.36, "r²SCAN+rVV10": 0.66, "r²SCAN+rVV10 with spin–orbit coupling": 0.62}, "below_the_conduction_band_eV": {"HSE06": 0.38, "screened hybrid": 1.0, "r²SCAN+rVV10": 0.45, "r²SCAN+rVV10 with spin–orbit coupling": 0.46}, "notes_on_the_results": {"caution": ["At the charge +1 the same atoms were 0.2 eV lower as another defect, in r²SCAN+rVV10, which isn't counted. In HSE06 the charge 0 is never the lowest (negative U)."]}}, {"transition": "(0/-1)", "from_the_vacuum_eV": {"HSE06": -5.78, "screened hybrid": -5.82, "r²SCAN+rVV10": -5.76, "rev-vdW-DF2": -5.69, "r²SCAN+rVV10 with spin–orbit coupling": -5.74}, "above_the_valence_band_eV": {"HSE06": 0.8, "screened hybrid": 1.23, "r²SCAN+rVV10": 0.58, "rev-vdW-DF2": 0.48, "r²SCAN+rVV10 with spin–orbit coupling": 0.55}, "below_the_conduction_band_eV": {"HSE06": 0.72, "screened hybrid": 1.13, "r²SCAN+rVV10": 0.52, "rev-vdW-DF2": 0.23, "r²SCAN+rVV10 with spin–orbit coupling": 0.53}, "notes_on_the_results": {"caution": ["In HSE06 the charge 0 is never the lowest (negative U)."]}}, {"transition": "(+1/-1)", "caution": "Some of these results are doubtful; see the notes after them.", "from_the_vacuum_eV": {"HSE06": -5.61, "screened hybrid": -5.75, "r²SCAN+rVV10": -5.72, "r²SCAN+rVV10 with spin–orbit coupling": -5.71}, "above_the_valence_band_eV": {"HSE06": 0.97, "screened hybrid": 1.3, "r²SCAN+rVV10": 0.62, "r²SCAN+rVV10 with spin–orbit coupling": 0.58}, "below_the_conduction_band_eV": {"HSE06": 0.55, "screened hybrid": 1.07, "r²SCAN+rVV10": 0.49, "r²SCAN+rVV10 with spin–orbit coupling": 0.49}, "notes_on_the_results": {"caution": ["At the charge +1 the same atoms were 0.2 eV lower as another defect, in r²SCAN+rVV10, which isn't counted."]}}], "agreement_of_the_methods": "HSE06, r²SCAN+rVV10 and rev-vdW-DF2 agree on the sign of the formation energy from the elements, and span 0.28 eV, or 14% of the largest. HSE06, screened hybrid and r²SCAN+rVV10 agree on its charge at mid-gap, though a level lies close to there. From the vacuum, the 3 functionals' (+2/+1) levels span 0.03 eV, or 2% of HSE06's gap. From the vacuum, the 3 functionals' (+1/0) levels span 0.25 eV, or 16% of HSE06's gap. From the vacuum, the 4 functionals' (0/-1) levels span 0.13 eV, or 9% of HSE06's gap. From the vacuum, the 3 functionals' (+1/-1) levels span 0.14 eV, or 9% of HSE06's gap.", "states": [{"charge": 2, "method": "HSE06", "net_spin_μB": 1, "structure": "One As lies 0.69 Å outwards and 0.84 Å sideways from a site of Se, with 1 Se at 2.37 Å and 1 Sn at 2.72 Å. From it, that site's other neighbours are 2 Sn at 3.43 and 4.15 Å. Of the host's atoms, these have drawn apart: Se–Sn from 2.70 to 3.89 Å. The sheet bends by 0.3 Å across the cell.", "largest_moments_μB": ["As 0.70", "Se 0.06", "Se 0.05"], "Bader_charges_e": ["As +0.11"], "one_electron_levels_in_the_gap_eV": {"HSE06": ["0.10: up, filled, 70% on Se, 21% on As, 9% on Sn", "0.03: down, filled, 75% on Se, 15% on As, 11% on Sn", "1.45: down, empty, 54% on Se, 26% on Sn, 19% on As"], "r²SCAN+rVV10 with spin–orbit coupling": ["0.03: filled", "0.92: empty"]}, "charge_correction_eV": 2.2, "nearest_atoms": ["As 0.00 0.00 2.22", "Se 2.30 0.35 1.75", "Sn -0.66 -1.78 0.26", "Sn -2.86 1.66 -0.30", "Sn 1.34 1.66 -0.47", "Se 1.27 -3.10 1.76", "Se -2.53 -0.67 -1.41", "Se -2.55 3.67 1.37", "Se 1.19 3.69 1.26", "Se -4.47 0.54 1.54", "Se 1.18 -0.74 -1.55", "Se -2.65 -2.86 1.74", "Se -0.75 2.60 -1.75", "Sn 3.01 -1.88 0.15"]}, {"charge": 1, "method": "HSE06", "net_spin_μB": 0, "structure": "One As lies 1.30 Å sideways from a site of Se, with 1 Se at 2.38 Å and 2 Sn at 2.60 and 2.89 Å. From it, that site's other neighbours are 1 Sn at 4.06 Å. Of the host's atoms, these have drawn apart: Se–Sn from 2.70 to 3.46 Å and Se–Sn from 2.70 to 3.48 Å. The sheet bends by 0.3 Å across the cell.", "Bader_charges_e": ["As +0.02"], "one_electron_levels_in_the_gap_eV": {"HSE06": ["0.27: filled, 75% on Se, 14% on Sn, 11% on As"], "r²SCAN+rVV10 with spin–orbit coupling": ["0.15 (×2): filled"]}, "charge_correction_eV": 0.56, "nearest_atoms": ["As -0.64 0.12 1.40", "Se -2.95 -0.40 1.61", "Sn 0.40 -2.31 0.26", "Sn -1.11 0.82 -1.06", "Se -1.20 3.30 1.39", "Sn 2.81 1.14 -0.50", "Se 2.36 -1.20 -1.47", "Se 2.48 3.03 1.26", "Se 2.48 -3.32 1.70", "Se 4.41 0.02 1.42", "Se -1.42 -1.56 -1.96", "Se -1.49 -3.66 1.63", "Sn -3.21 -2.47 -0.12"], "next_states_found": [{"higher_by_eV": {"HSE06": 1.0}, "net_spin_μB": 2, "structure": "One As lies 0.15 Å inwards and 0.07 Å sideways from a site of Se, with 3 Sn at 2.66, 2.75 and 2.92 Å. The sheet bends by 0.1 Å across the cell."}]}, {"charge": 0, "method": "HSE06", "net_spin_μB": 1, "structure": "One As lies 0.18 Å inwards from a site of Se, with 3 Sn at 2.67 (×2) and 2.68 Å.", "largest_moments_μB": ["As 0.60", "Se 0.12", "Se 0.11", "Se 0.08"], "Bader_charges_e": ["As -0.38"], "one_electron_levels_in_the_gap_eV": {"HSE06": ["0.09 (×2): up, filled, 79% on Se, 12% on As, 9% on Sn", "0.18 (×2): down, filled, 74% on Se, 16% on As, 10% on Sn", "1.09: down, empty, 45% on As, 43% on Se, 12% on Sn"], "r²SCAN+rVV10 with spin–orbit coupling": ["0.08: filled", "0.14: filled", "0.18: filled", "0.40: empty"]}, "nearest_atoms": ["As 0.00 0.00 1.41", "Sn 0.01 -2.28 0.03", "Sn 1.98 1.13 0.03", "Sn -2.00 1.14 0.04", "Se -0.01 2.23 -1.51", "Se -1.94 -1.11 -1.52", "Se 1.95 -1.13 -1.54", "Se -1.94 -3.36 1.60", "Se -1.94 3.35 1.61", "Se 1.94 3.35 1.59", "Se -3.88 -0.01 1.61", "Se 1.95 -3.36 1.59", "Se 3.88 -0.01 1.59"], "next_states_found": [{"higher_by_eV": {"HSE06": 0.01}, "net_spin_μB": 1, "structure": "One As lies 1.34 Å sideways from a site of Se, with 1 Se at 2.37 Å and 2 Sn at 2.60 and 2.93 Å. From it, that site's other neighbours are 1 Sn at 4.07 Å. Of the host's atoms, these have drawn apart: Se–Sn from 2.70 to 3.48 Å and Se–Sn from 2.70 to 3.49 Å. The sheet bends by 0.3 Å across the cell."}, {"higher_by_eV": {"HSE06": 0.05}, "net_spin_μB": 1, "structure": "One As lies 0.09 Å outwards from a site of Se, with 3 Sn at 2.67 (×2) and 3.02 Å."}]}, {"charge": -1, "method": "HSE06", "net_spin_μB": 0, "structure": "One As lies on a site of Se, with 3 Sn at 2.66 Å.", "Bader_charges_e": ["As -0.47"], "one_electron_levels_in_the_gap_eV": {"HSE06": ["0.05: filled, 49% on Se, 40% on As, 11% on Sn", "0.27 (×2): filled, 72% on Se, 16% on As, 11% on Sn"], "r²SCAN+rVV10 with spin–orbit coupling": ["0.00 (×2): filled", "0.05 (×2): filled", "0.24 (×4): filled"]}, "charge_correction_eV": 0.56, "nearest_atoms": ["As 0.00 0.00 1.62", "Sn 0.00 -2.13 0.03", "Sn 1.85 1.07 0.03", "Sn -1.85 1.07 0.03", "Se -1.91 3.36 1.59", "Se -3.86 -0.02 1.59", "Se 1.95 -3.33 1.60", "Se 3.86 -0.02 1.60", "Se 1.91 3.36 1.59", "Se -1.95 -3.33 1.60", "Se 1.96 -1.13 -1.60", "Se 0.00 2.26 -1.61", "Se -1.96 -1.13 -1.61"]}], "lowest_neutral_shapes_of_the_search": [{"method": "r²SCAN+rVV10, roughly, in the small cell", "above_the_lowest_eV": 0.0, "net_spin_μB": 1, "structure": "One As lies 0.09 Å outwards from a site of Se, with 3 Sn at 2.68 (×2) and 2.94 Å."}, {"method": "r²SCAN+rVV10, roughly, in the small cell", "above_the_lowest_eV": 0.02, "net_spin_μB": 1, "structure": "One As lies 0.19 Å inwards from a site of Se, with 3 Sn at 2.66 (×2) and 2.69 Å."}, {"method": "r²SCAN+rVV10, roughly, in the small cell", "above_the_lowest_eV": 0.4, "net_spin_μB": 1, "structure": "One As lies 0.10 Å inwards and 1.18 Å sideways from a site of Se, with 1 Se at 2.47 Å and 2 Sn at 2.59 and 2.91 Å. From it, that site's other neighbours are 1 Sn at 3.50 Å. Of the host's atoms, these have drawn apart: Se–Sn from 2.71 to 3.46 Å and Se–Sn from 2.71 to 3.52 Å. The sheet bends by 0.2 Å across the cell."}, {"method": "r²SCAN+rVV10, roughly, in the small cell", "above_the_lowest_eV": 0.47, "net_spin_μB": 1, "structure": "One As lies 0.19 Å outwards and 0.96 Å sideways from a site of Se, with 1 Se at 2.41 Å and 2 Sn at 2.62 and 2.76 Å. From it, that site's other neighbours are 1 Sn at 3.93 Å. Of the host's atoms, these have drawn apart: Se–Sn from 2.71 to 3.21 Å and Se–Sn from 2.71 to 3.24 Å. The sheet bends by 0.2 Å across the cell."}], "run_times": ["r²SCAN+rVV10 single point in our DFT code (36 atoms): 18 s on 4 vCPUs (AMD EPYC).", "r²SCAN+rVV10 rough relaxations of the search, up to eight in turn, in our DFT code, 16 runs (36 atoms): 45 to 1,308 s each on 4 vCPUs (AMD EPYC 9755).", "relaxations with a learned potential, and not DFT (36 atoms): 12 s on one shared H100.", "relaxations with the learned potential PET-MAD, and not DFT (36 atoms): 150 s on 16 vCPUs (AMD EPYC).", "r²SCAN+rVV10 single point in our DFT code, 6 runs (108 atoms): 45 to 175 s each on 16 vCPUs (AMD EPYC, AMD EPYC 9755, Intel Xeon 6975P-C).", "r²SCAN+rVV10 relaxation in our DFT code, 12 runs (108 atoms): 152 to 548 s each on 16 vCPUs (AMD EPYC 9755, Intel Xeon 6975P-C, Intel Xeon Platinum 8488C).", "HSE06 single point in our DFT code (108 atoms): 14 s on one H200.", "HSE06 relaxation in our DFT code, 13 runs (108 atoms): 14 to 35 s each on one H100.", "HSE06 search for a lower electronic state in our DFT code, 5 runs (108 atoms): 34 to 45 s each on one H100.", "r²SCAN+rVV10 search for a lower electronic state in our DFT code, 4 runs (108 atoms): 236 to 366 s each on 16 vCPUs (AMD EPYC 9755, Intel Xeon 6975P-C).", "screened hybrid single point in our DFT code (108 atoms): 36 s on one H200.", "screened hybrid single point with a search for a lower electronic state in our DFT code, 4 runs (108 atoms): 50 to 157 s each on one H100.", "rev-vdW-DF2 single point in our DFT code (108 atoms): 47 s on 16 vCPUs (AMD EPYC).", "rev-vdW-DF2 relaxation with a search for a lower electronic state in our DFT code, 4 runs (108 atoms): 100 to 750 s each on 16 vCPUs (AMD EPYC 9755, Intel Xeon 6975P-C).", "r²SCAN+rVV10 spin–orbit single point in our DFT code (108 atoms): 14 s on one H200.", "r²SCAN+rVV10 spin–orbit single point with a search for a lower electronic state in our DFT code, 4 runs (108 atoms): 14 to 44 s each on one H100."]}